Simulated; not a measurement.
{"formula": "Rb2MgBr4", "space_group": "P2_1/m", "property": "orbital make-up of the electronic states", "method": {"name": "r²SCAN+rVV10, with Löwdin's projections of the states", "program": "our DFT code", "known_error": "In our tests on 61 crystals, our DFT code and VASP agreed within 0.05 eV on a centre and 1 point on a share nine times in ten, but another choice of orbitals often changes a share by 10 to 60% of itself, and typically moves a centre by 0.1 eV, or by 0.3 for an early metal's d and 0.7 for a metal's p."}, "notes": ["Our DFT code projects the states on free atoms' orbitals, made orthogonal by Löwdin's method, and our own script averages over energy, so counts and shares are approximate.", "A shell's centre is the mean energy of the middle 80% of its filled states, over all its element's atoms, and its marks are the means around their 10% and 90% points. Its count includes its share of the bonds, so a formally empty shell has one too.", "Energies are from the valence-band top, and states are counted down to −17 eV. A shell may have gaps between its marks, so its centre is a mean and needn't be a level. Weight in a distant band can pull a mark far out, and the centre too.", "The shares of the highest filled and the lowest empty state are means over any states that are degenerate with them. Those within 0.3 eV can differ, since a flatter band nearby can outweigh that state.", "These states are calculated without spin–orbit coupling, which would split Br 4p and Rb 4p.", "The remaining notes are on the crystal's structure and ground state.", "The gap of a halide in r²SCAN+rVV10 is typically 25 to 35% too narrow, by our tests."], "caution": "Some of these results are doubtful; see the notes after them.", "structure": {"cell": {"a": 7.266, "b": 7.51, "c": 9.684, "beta": 110.04}, "sites": [["Rb", "2e", 0.1932, 0.25, 0.0374], ["Rb", "2e", 0.2989, 0.25, 0.5837], ["Mg", "2e", 0.7919, 0.25, 0.2155], ["Br", "2e", 0.5716, 0.25, 0.3604], ["Br", "2e", 0.6221, 0.25, 0.9433], ["Br", "4f", -0.019, 0.0068, 0.722]], "relaxed_in": "r²SCAN+rVV10", "starting_structure": "a calculated one from the Alexandria database"}, "values": {"filled_shells": {"Rb 4p": {"electrons_per_atom": 6.0, "centre_eV": -9.08, "lower_mark_eV": -9.1, "upper_mark_eV": -9.0}, "Br 4p": {"electrons_per_atom": 5.7, "centre_eV": -1.0, "lower_mark_eV": -2.0, "upper_mark_eV": -0.4}}, "shares_within_0.3_eV_of_the_valence_band_top_percent": {"Br 4p": 99, "the rest": 1}, "shares_within_0.3_eV_of_the_conduction_band_bottom_percent": {"Br 4p": 4, "the rest": 96}, "shares_of_the_highest_filled_state_percent": {"Br 4p": 99, "the rest": 1}, "shares_of_the_lowest_empty_state_percent": {"Br 4p": 2, "the rest": 98}}, "ground_state": {"method": "r²SCAN+rVV10", "program": "our DFT code", "energy_above_hull_meV_per_atom": 23, "magnetic_order": "none"}, "notes_on_the_results": {"notes": ["The highest energy at which Rb 4p holds most of the states is −8.96 eV, and the next band begins 6.10 eV above that.", "The rest of the states lies in shells that aren't named, such as most elements' outer s, or in no orbital, as between the atoms. At the conduction-band bottom it is so large that the named shells are a poor description. Most metals' empty p shells aren't projected on, so their neighbours' counts and shares take in part of that weight.", "The remaining notes are on the crystal's structure and ground state.", "Another structure of this formula, one built by analogy with a form of Rb₂MgCl₄, in space group I4/mmm, lies 14 meV per atom below the crystal."]}, "run_times": {"this_property": ["Our DFT code, r²SCAN+rVV10 single point with density of states (14 atoms, 48 k-points, 384-point k-mesh for the density of states): 18 s on 16 vCPUs (AMD EPYC)."]}}